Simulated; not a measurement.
{"formula": "MnSeO3", "space_group": "Pnma", "property": "Bader charges", "method": {"name": "r²SCAN+U (U = 1.7 eV on Mn), with Bader's analysis of the density", "program": "our DFT code", "known_error": "In our tests on over 100 crystals, our DFT code's and VASP's mean charges of an element differed by 0.01 e in the median, and by about 0.3 e at most, in perchlorates, where our DFT code's match a calculation with all the electrons."}, "notes": ["A Bader charge is not an oxidation state: in a salt it's usually smaller, and in an alloy it also counts how the atoms share the space.", "Our own script averages the atoms' charges, and gives any maximum of the density on a bond between two like atoms of a non-metal or metalloid to those atoms.", "The remaining notes are on the crystal's structure and ground state.", "A real form can lie above another if it is made at high pressure or temperature. DFT can also misrank two forms, as r²SCAN puts rutile above anatase, and hcp Co above bcc.", "In our tests on oxides of divalent Mn or Ni, the gap in r²SCAN with a U was mostly too narrow, by up to 1.8 eV.", "r²SCAN+U can choose the wrong magnetic order, or give one to a crystal that really has none."], "values": {"mean_charges_e": {"Mn": 1.58, "Se": 2.05, "O": -1.21}, "mean_basin_volumes_Å3": {"Mn": 10.3, "Se": 12.6, "O": 13.1}}, "structure": {"cell": {"a": 6.115, "b": 7.88, "c": 5.153}, "sites": [["Mn", "4a", 0, 0, 0], ["Se", "4c", 0.0258, 0.25, 0.4823], ["O", "4c", 0.077, 0.25, 0.8097], ["O", "8d", 0.1804, 0.0828, 0.3673]], "relaxed_in": "r²SCAN+U (U = 1.7 eV on Mn)", "starting_structure": "a calculated one from the Materials Project"}, "ground_state": {"method": "r²SCAN+U", "program": "our DFT code", "energy_above_hull_meV_per_atom": 10, "magnetic_order": "antiferromagnetic"}, "notes_on_the_results": {"notes": ["The remaining notes are on the crystal's structure and ground state.", "The crystal lies 10 meV per atom above another structure of this formula, a measured one (COD 7008301) in space group P2_1/c."]}, "run_times": {"this_property": ["Our DFT code, r²SCAN+U single point with Bader charges (20 atoms, 160 k-points, spin-polarised): 39 s on 16 vCPUs (AMD EPYC)."]}}